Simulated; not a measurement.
{"formula": "MgCoGa5", "space_group": "P4/mmm", "property": "Bader charges", "method": {"name": "r²SCAN, with Bader's analysis of the density", "program": "our DFT code", "known_error": "In our tests on over 100 crystals, our DFT code's and VASP's mean charges of an element differed by 0.01 e in the median, and by about 0.3 e at most, in perchlorates, where our DFT code's match a calculation with all the electrons."}, "notes": ["Sites are numbered by element in the order of the structure's list, and are given only where an element's atoms differ by 0.05 e or more.", "A Bader charge is not an oxidation state: in a salt it's usually smaller, and in an alloy it also counts how the atoms share the space.", "Our own script averages the atoms' charges, and gives any maximum of the density on a bond between two like atoms of a non-metal or metalloid to those atoms.", "Electrons between the atoms, as in an electride, count as an atom's unless the density has a maximum there.", "The remaining notes are on the crystal's structure and ground state.", "r²SCAN puts the magnetic metals Cr, Fe and Co too low in energy beside many of their compounds, so one that has been made can seem unstable, most of all where that element is among its competing phases."], "structure": {"cell": {"a": 4.125, "c": 6.572}, "sites": [["Mg", "1a", 0, 0, 0], ["Co", "1b", 0, 0, 0.5], ["Ga", "1c", 0.5, 0.5, 0], ["Ga", "4i", 0, 0.5, 0.3027]], "relaxed_in": "r²SCAN", "starting_structure": "a calculated one from the Alexandria database"}, "values": {"mean_charges_e": {"Mg": 1.63, "Co": -0.57, "Ga": -0.21}, "charges_of_unlike_sites_e": {"Ga1": -0.69, "Ga2": -0.09}, "mean_basin_volumes_Å3": {"Mg": 5.8, "Co": 13.9, "Ga": 18.4}}, "ground_state": {"method": "r²SCAN", "program": "our DFT code", "energy_above_hull_meV_per_atom": 68, "magnetic_order": "none"}, "run_times": {"this_property": ["Our DFT code, r²SCAN single point with Bader charges (7 atoms, 784 k-points): 25 s on 4 vCPUs (AMD EPYC)."]}}